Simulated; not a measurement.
{"series": "Capture at the levels of Te_Si–C_i in silicon", "what_changes": "the charge", "about": "These values are gathered from the members' own records, and the series may have further members that aren't given here. A pair of members is compared in the methods that have both. The methods disagree on it if two put it in opposite orders, each by more than any stated margin, and it's otherwise too close to tell if one is within that margin. Signs are counted likewise. A percentage is null where the mean size is within the margin. Agreement between methods doesn't show that they're right.", "quantities": [{"quantity": "the level above the valence band, in eV", "methods_and_checks": ["DFT, in supercells of 120 to 224 sites, with the screened hybrid HSE06, r²SCAN with 1/ε∞ of exact exchange (DD-r²SCAN), the middle-range hybrid HISS and plain r²SCAN. Each has its own band edges and its own curves, along the line between the two charges' minima. A small v is a vacancy. HSE06's levels passed their lab check, missing 55 measured ones, mostly in Si, Ge and GaN, by 0.13 eV on average (10% of the gap), while HISS's and r²SCAN's failed it. HSE06's differences within a host missed by 0.14 eV, nearly their own mean size, its only three in oxides were about 0.4 eV too shallow, and no gate oxide or silicon nitride was checked."], "members": [{"member": "(+2/+1)", "note": "Its own record has further notes.", "HSE06": 0.36, "HISS": 0.47, "r²SCAN": 0.09}, {"member": "(+1/0)", "HSE06": 0.59, "DD-r²SCAN": 0.6, "HISS": 0.86, "r²SCAN": 0.36}]}, {"quantity": "the mean of the two charges' relaxation energies, in eV", "methods_and_checks": ["DFT, in supercells of 120 to 224 sites, with the screened hybrid HSE06, r²SCAN with 1/ε∞ of exact exchange (DD-r²SCAN), the middle-range hybrid HISS and plain r²SCAN. Each has its own band edges and its own curves, along the line between the two charges' minima. A small v is a vacancy. These missed their lab check: 20 in HSE06, mostly in GaN, were too large by 0.17 eV on average (53% of their mean), as an offset and not a factor, though changes within a host were good to 28%."], "members": [{"member": "(+2/+1)", "note": "Its own record has further notes.", "HSE06": 0.5, "DD-r²SCAN": 0.48, "HISS": 0.6, "r²SCAN": 0.4}, {"member": "(+1/0)", "HSE06": 0.1, "DD-r²SCAN": 0.1, "HISS": 0.12, "r²SCAN": 0.08}], "agreement": {"margin": 0.03, "all methods": {"on_each_member's_sign": {"disagree": 0}, "on_each_pair's_order": {"disagree": 0}}, "DD-r²SCAN against HSE06": {"on_each_member's_sign": {"disagree": 0}, "on_each_pair's_order": {"disagree": 0}, "mean_difference": -0.01, "mean_absolute_difference_as_percent_of_the_mean_size": 3.3, "mean_absolute_difference_in_changes_between_members_as_percent_of_their_mean_size": 5.0}, "HISS against HSE06": {"on_each_member's_sign": {"disagree": 0}, "on_each_pair's_order": {"disagree": 0}, "mean_difference": 0.06, "mean_absolute_difference_as_percent_of_the_mean_size": 20.0, "mean_absolute_difference_in_changes_between_members_as_percent_of_their_mean_size": 20.0}, "r²SCAN against HSE06": {"on_each_member's_sign": {"disagree": 0}, "on_each_pair's_order": {"disagree": 0}, "mean_difference": -0.06, "mean_absolute_difference_as_percent_of_the_mean_size": 20.0, "mean_absolute_difference_in_changes_between_members_as_percent_of_their_mean_size": 20.0}}}, {"quantity": "the classical barrier to capturing a hole, in eV, where the level is in the gap and the curves give one under 2.5", "methods_and_checks": ["DFT, in supercells of 120 to 224 sites, with the screened hybrid HSE06, r²SCAN with 1/ε∞ of exact exchange (DD-r²SCAN), the middle-range hybrid HISS and plain r²SCAN. Each has its own band edges and its own curves, along the line between the two charges' minima. A small v is a vacancy. These missed their lab check: half of 16 in HSE06 were 0.12 to 2.3 eV where the measured activation energy is under 0.09, so a high one doesn't show that the real capture is slow."], "members": [{"member": "(+2/+1)", "note": "Its own record has further notes."}, {"member": "(+1/0)", "note": "HSE06's, DD-r²SCAN's, HISS's and r²SCAN's rest on an extended curve."}]}]}